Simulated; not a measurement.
{"formula": "CoCO3", "space_group": "R-3c", "property": "the elastic constants, and the bulk, shear and Young's moduli, in a hybrid", "method": {"name": "small strains in a hybrid, starting from the crystal as relaxed in HSEsol", "program": "dft", "run_in": "HSEsol", "as_run": ["The DFT code strained the relaxed crystal in HSEsol. Its stresses aren't corrected for its coarse k-mesh, since r²SCAN may not hold this insulator's state."], "by_quantity": ["bulk modulus: HSEsol, Hill's mean"], "in_general": "The crystal is strained slightly along each independent direction, in the hybrid that relaxed it and its own magnetic order. Each cell's atoms are relaxed on a coarse k-mesh, and r²SCAN's change of stress on a fine one corrects for that, except in a magnetic or correlated insulator, or where a strain nearly closes r²SCAN's gap. The moduli are Hill's means at 0 K. The DFT code relaxes the crystal and each strained cell's atoms, and gives the stresses. Our own scripts combine them and fit the constants."}, "caution": "Some of these results are doubtful; see the notes after them.", "structure": {"cell": {"a": 4.618, "c": 14.702}, "sites": [["Co", "6b", 0, 0, 0], ["C", "6a", 0, 0, 0.25], ["O", "18e", 0.2762, 0, 0.25]], "relaxed_in": "HSEsol", "starting_structure": "a measured one from the Crystallography Open Database"}, "values": {"bulk_modulus_in_GPa": 142, "shear_modulus_in_GPa": 66, "Young's_modulus_in_GPa": 172}, "notes_on_the_results": {"notes": ["The DFT code strained the relaxed crystal in HSEsol. Its stresses aren't corrected for its coarse k-mesh, since r²SCAN may not hold this insulator's state.", "Elastic constants in GPa (atoms relaxed under strains of about 1%, x along a and y in the plane of a and b): C₁₁ = 286, C₁₂ = 119, C₁₃ = 89.2, C₃₃ = 169, C₄₄ = 58.7, C₁₄ = 19.3.", "A polycrystal, by Hill's mean: bulk modulus 142 GPa, shear modulus 66.1 GPa, Young's modulus 172 GPa, Poisson's ratio 0.30."]}, "run_times": {"this_calculation": ["HSEsol relaxation in a fixed cell for the elastic constants, 5 runs (10 atoms, 4×4×4 k-mesh, spin-polarised): from 38 s (2 steps) to 5.5 min (6 steps) on 16 vCPUs, summing to 19 min."]}}